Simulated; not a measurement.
{"formula": "TiNbMo2", "space_group": "P4/mmm", "property": "Bader charges", "method": {"name": "r²SCAN, with Bader's analysis of the density", "program": "our DFT code", "known_error": "In our tests on over 100 crystals, our DFT code's and VASP's mean charges of an element differed by 0.01 e in the median, and by about 0.3 e at most, in perchlorates, where our DFT code's match a calculation with all the electrons."}, "notes": ["A Bader charge is not an oxidation state: in a salt it's usually smaller, and in an alloy it also counts how the atoms share the space.", "Our own script averages the atoms' charges, and gives any maximum of the density on a bond between two like atoms of a non-metal or metalloid to those atoms.", "Electrons between the atoms, as in an electride, count as an atom's unless the density has a maximum there."], "values": {"mean_charges_e": {"Ti": 1.14, "Nb": 0.46, "Mo": -0.8}, "mean_basin_volumes_Å3": {"Ti": 10.4, "Nb": 15.3, "Mo": 19.5}}, "structure": {"cell": {"a": 4.507, "c": 3.188}, "sites": [["Ti", "1a", 0, 0, 0], ["Nb", "1c", 0.5, 0.5, 0], ["Mo", "2e", 0, 0.5, 0.5]], "relaxed_in": "r²SCAN", "starting_structure": "a calculated one from the Alexandria database"}, "ground_state": {"method": "r²SCAN", "program": "our DFT code", "energy_above_hull_meV_per_atom": 56, "magnetic_order": "none"}, "run_times": {"this_property": ["Our DFT code, r²SCAN single point with Bader charges (4 atoms, 3,328 k-points): 38 s on 4 vCPUs (Intel Xeon)."]}}